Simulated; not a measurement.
{"formula": "LaBiO2Te", "space_group": "I4mm", "property": "Seebeck coefficient against doping and temperature", "of": {"carriers": "holes"}, "method": {"name": "Boltzmann equation at a constant relaxation time, on r²SCAN's bands with spin–orbit coupling", "program": "The DFT code and BoltzTraP2 26.3.1", "known_error": "In our tests on 18 doped crystals with gaps under 1 eV in r²SCAN, it missed 76 measured coefficients by 24 μV/K in the median, and nine in ten by under 100."}, "notes": ["BoltzTraP2 interpolated the bands from 429 k-points that symmetry leaves distinct, and misses further points near the edges by about 1 meV.", "Each mass is that of one parabolic band with as many holes and the same conductivity or Seebeck coefficient. Those are of the holes alone, and count the undoped crystal's own among them.", "While one sign of carrier conducts, the coefficient depends on how the relaxation time changes with energy, and not on its length. The second set of values has scattering in proportion to the density of states, which in doped crystals missed measurements by more, nearly always falling short, and sometimes had the wrong sign.", "Doping only moves the Fermi level in the static crystal's bands, which is crude at 10²¹ per cm³. Phonon drag and polarons are left out, and whether the crystal can be so doped or so heated isn't calculated.", "The remaining notes are on the crystal's structure and ground state.", "Without spin–orbit coupling, the gap in r²SCAN of a compound of Pb, Bi or Po can be far wider than the real one, as it is in PbTe and Bi₂Te₃.", "With spin–orbit coupling a gap in r²SCAN is usually too narrow, so it needn't be nearer the real one than the gap without."], "caution": "Some of these results are doubtful; see the notes after them.", "values": {"net_doping_per_cm3": [1e+18, 1e+19, 1e+20, 1e+21], "seebeck_coefficient_microvolt_per_K": {"300 K": [665, 468, 281, 107], "600 K": [740, 552, 354, 161], "900 K": [125, 538, 386, 188]}, "seebeck_coefficient_with_scattering_by_density_of_states_microvolt_per_K": {"300 K": [484, 291, 140, 80], "600 K": [464, 469, 286, 147], "900 K": [-384, 101, 352, 187]}, "seebeck_coefficient_by_axis_microvolt_per_K": {"a": {"300 K": [667, 471, 283, 108], "600 K": [742, 553, 355, 162], "900 K": [186, 546, 386, 188]}, "c": {"300 K": [583, 387, 210, 78], "600 K": [628, 498, 304, 126], "900 K": [-536, 141, 344, 160]}}, "conductivity_over_relaxation_time_1e18_per_ohm_m_s": {"300 K": [0.039, 0.39, 3.8, 37], "600 K": [0.037, 0.36, 3.6, 35], "900 K": [0.13, 0.36, 3.4, 33]}, "conductivity_over_relaxation_time_by_axis_1e18_per_ohm_m_s": {"a": {"300 K": [0.057, 0.56, 5.6, 55], "600 K": [0.054, 0.53, 5.3, 52], "900 K": [0.18, 0.53, 5.0, 49]}, "c": {"300 K": [0.0034, 0.033, 0.28, 1.5], "600 K": [0.0019, 0.018, 0.17, 1.3], "900 K": [0.033, 0.02, 0.14, 1.2]}}, "undoped_seebeck_coefficient_microvolt_per_K": {"600 K": -195, "900 K": -56}, "undoped_seebeck_coefficient_with_scattering_by_density_of_states_microvolt_per_K": {"600 K": -609, "900 K": -388}, "undoped_seebeck_coefficient_by_axis_microvolt_per_K": {"a": {"600 K": -146, "900 K": 5}, "c": {"600 K": -713, "900 K": -562}}, "undoped_conductivity_over_relaxation_time_1e18_per_ohm_m_s": {"600 K": 0.0059, "900 K": 0.13}, "undoped_conductivity_over_relaxation_time_by_axis_1e18_per_ohm_m_s": {"a": {"600 K": 0.0081, "900 K": 0.18}, "c": {"600 K": 0.0015, "900 K": 0.043}}, "undoped_carriers_of_each_sign_per_cm3": {"600 K": 5.1e+16, "900 K": 1.5e+18}, "fermi_level_below_the_valence_band_top_eV": {"300 K": [-0.11, -0.05, 0.02, 0.11], "600 K": [-0.3, -0.18, -0.06, 0.09], "900 K": [-0.45, -0.33, -0.15, 0.06]}, "conductivity_mass_in_electron_masses": {"300 K": [0.73, 0.73, 0.74, 0.76], "600 K": [0.78, 0.78, 0.78, 0.81], "900 K": [0.83, 0.83, 0.83, 0.85]}, "seebeck_mass_in_electron_masses": {"300 K": [3.8, 3.8, 4.1, 3.9], "600 K": [3.7, 3.7, 3.6, 3.4], "900 K": [3.1, 3.1, 3.1, 2.9]}, "highest_power_factor_over_relaxation_time_1e10_W_per_m_K2_s": {"300 K": 47, "600 K": 91, "900 K": 120}, "doping_at_that_power_factor_per_cm3": {"300 K": 5e+20, "600 K": 9e+20, "900 K": 1e+21}, "seebeck_coefficient_at_that_power_factor_microvolt_per_K": {"300 K": 151, "600 K": 171, "900 K": 188}, "gap_of_these_bands_eV": 0.76}, "structure": {"cell": {"a": 4.068, "c": 12.886}, "sites": [["La", "2a", 0, 0, 0], ["Bi", "2a", 0, 0, 0.3128], ["O", "4b", 0, 0.5, 0.4005], ["Te", "2a", 0, 0, 0.6516]], "relaxed_in": "r²SCAN", "starting_structure": "a calculated one from the Open Quantum Materials Database"}, "ground_state": {"method": "r²SCAN", "program": "dft", "energy_above_hull_meV_per_atom": 51, "magnetic_order": "none"}, "notes_on_the_results": {"notes": ["The undoped crystal's own electrons and holes change the coefficient by 10 μV/K or more up to 10¹⁸ per cm³ at 600 K and up to 10¹⁹ at 900 K, and the second set's often at heavier doping and lower temperature too. Those values hang on the gap, and on giving electrons and holes the same relaxation time. r²SCAN usually makes a gap too narrow. HSE06 gives these bands a gap of 1.01 eV.", "The bands have a gap of 0.76 eV, against a gap of 1.15 eV without spin–orbit coupling. r²SCAN puts empty f bands too low and filled ones too high, so these results would be unreliable if the narrow f bands of La lay near a band edge, which this calculation doesn't tell.", "Within 0.3 eV of their top, the valence bands have maxima at Γ (one valley) and at a point near k = (0.44, 0, 1) (4 valleys, in one spin–orbit branch, 0.04 eV lower). Here k is in the reciprocal axes of the conventional cell. Valleys with a barrier of under 15 meV between them count as one. Where the coupling parts the spins, a valley that is named for a point may lie beside it.", "The undoped values hang on the gap, and the coefficient above all on the assumption that electrons and holes have the same relaxation time. At 600 K they hold only for a perfect crystal, since a real one's defects can outnumber so few carriers. At 300 K the gap is too wide for the sums to give them.", "The values without an axis are for grains of all orientations side by side. It can conduct under 5% as well along c as it does at best, so the coefficient there is of little use, and a few carriers of the other sign can set it.", "The highest power factor is sought among the dopings of 10¹⁷ to 10²¹ per cm³ that give the coefficient the carriers' own sign, and leave the Fermi level within 0.5 eV of the gap. At 900 K it is still rising at one of those limits."]}, "run_times": {"this_property": ["r²SCAN+SOC single point with band energies, 2 runs (5 atoms, 100 k-points): 16 s (bands at 19 k-points) and 30 s (bands at 48 k-points) on 4 vCPUs (Intel Xeon).", "r²SCAN+SOC single point with band energies, 2 runs (5 atoms, 100 k-points): 20 s (bands at 253 k-points) and 23 s (bands at 145 k-points) on 16 vCPUs (Intel Xeon).", "BoltzTraP2, band interpolation and Boltzmann transport (5 atoms, 6 bands, 429 irreducible k-points): 20 s on 4 vCPUs (AMD EPYC).", "BoltzTraP2, band interpolation and search for valleys (5 atoms, 6 bands, 429 irreducible k-points): 21 s on 4 vCPUs (AMD EPYC).", "Together these used 17 vCPU-minutes."]}}